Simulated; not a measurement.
{"formula": "HfAu2", "space_group": "I4/mmm", "property": "relaxed structure and ground state", "method": {"name": "revPBE+D3", "program": "dft", "in_general": "The crystal is relaxed with density functional theory in a plane-wave PAW code, using revPBE+D3, with spin. That is revPBE, a GGA functional, with the D3(BJ) correction for dispersion forces. DFT starts from a learned potential's guess (PET-MAD or PET-OMat) where that lies near the starting structure, and from the starting structure too where the guess goes far. A few collinear magnetic orders are tried wherever a moment survives, and the relaxation keeps the starting symmetry unless such an order lowers it. All this is at 0 K, for perfectly ordered crystals, without zero-point energy, spin–orbit coupling or a Hubbard U."}, "values": {"volume_Å3_per_atom": 17.9, "density_g_per_cm3": 17.7, "formation_energy_eV_per_atom": -0.571, "band_gap_eV": 0.0, "magnetic_order": "none"}, "structure": {"cell": {"a": 3.513, "c": 8.704}, "sites": [["Hf", "2a", 0, 0, 0], ["Au", "4e", 0, 0, 0.3327]], "relaxed_in": "revPBE+D3", "starting_structure": "a calculated one from the Materials Project", "before_relaxation": {"space_group": "I4/mmm", "cell": {"a": 3.546, "c": 8.713}, "sites": [["Hf", "2a", 0, 0, 0], ["Au", "4e", 0, 0, 0.3326]]}}, "notes_on_the_results": {"notes": ["Relaxed HfAu₂: space group I4/mmm, 3 atoms in the primitive cell, 17.90 Å³ per atom, 17.70 g/cm³", "Neighbours: Hf has 10 Au (8 at 2.88 and 2 at 2.90 Å) and 4 Hf at 3.51 Å. Au has 5 Au (4 at 2.87 and 1 at 2.91 Å) and 5 Hf (4 at 2.88 and 1 at 2.90 Å).", "Formation energy: −0.571 eV per atom, from hcp Hf (space group P6_3/mmc) and fcc Au (space group Fm-3m).", "Magnetism: no moments. No lower state came from starting with parallel spins.", "Band gap (revPBE+D3): none, so it is a metal. The density of states at the Fermi level, averaged over about 0.1 eV, is 0.53 per eV per atom."]}, "run_times": {"this_calculation": ["revPBE+D3 single point, 4 runs (3 atoms): from 3 s (576 k-points, light settings) to 5 s (576 k-points, spin-polarised, light settings) on 4 vCPUs (AMD EPYC), summing to 16 s.", "revPBE+D3 relaxation, 2 runs (3 atoms): 6 s (864 k-points, 6 steps) and 15 s (4,000 k-points, 5 steps) on 4 vCPUs (AMD EPYC).", "revPBE+D3 single point with band energies (3 atoms, 864 k-points, bands at 348 k-points): 8 s on 4 vCPUs (AMD EPYC).", "s-dftd3, D3 dispersion energies at several volumes (3 atoms): 1 s on 4 vCPUs (AMD EPYC).", "Together these used 3.1 vCPU-minutes."]}}